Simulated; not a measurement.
{"formula": "YSc4S6", "space_group": "Cmcm", "property": "optical response and colour of a metal", "method": {"name": "r²SCAN", "program": "dft", "known_error": "In our tests on 21 metals, its reflectance near 633 nm missed the measured one by 4 percentage points in the median, but by 19 to 28 in copper, TiN and AuAl₂, and in an earlier test by 38 in VN."}, "notes": ["The spectrum is that of independent particles, without local fields or spin–orbit coupling. The free electrons' damping isn't calculated, but taken as 0.1 eV. The transitions between bands are smeared by 0.1 eV, and their lifetimes, which would smooth peaks and dips, are left out.", "A reflectance is a flat surface's at normal incidence, and the colour is that of its mirror reflection in daylight. They and ε are means over polarisations. The film is free-standing and has that mean ε, and the sunlight is AM1.5G. The sphere is far smaller than the wavelength, and a value for a range is a mean over photon energy. The dip is the lowest clear local minimum from 390 to 750 nm, and its place is only rough.", "The lowest plasmon is taken as the first energy at which ε₁ rises through zero with an ε₂ under 2, or under 5 if that zero is sharp. The strongest peak of energy loss can lie far higher."], "structure": {"cell": {"a": 3.677, "b": 12.129, "c": 18.975}, "sites": [["Y", "4c", 0, 0.1524, 0.25], ["Sc", "8f", 0, 0.0937, 0.6248], ["Sc", "8f", 0, 0.3601, 0.5393], ["S", "4a", 0, 0, 0], ["S", "4c", 0, 0.8169, 0.25], ["S", "8f", 0, 0.2694, 0.0864], ["S", "8f", 0, 0.4537, 0.6624]], "relaxed_in": "r²SCAN", "starting_structure": "a calculated one from the Alexandria database"}, "values": {"unscreened_plasma_energy_of_free_electrons_eV": 3.24, "least_unscreened_plasma_energy_over_polarisations_eV": 1.02, "polarisation_of_plasmon_and_onset": "along a", "lowest_plasmon_eV": 1.99, "interband_onset_eV": null, "width_of_clear_window_above_plasmon_eV": 0.0, "reflectance_percent": {"450 nm": 14, "550 nm": 9, "633 nm": 29, "650 nm": 36}, "permittivity_at_633_nm": {"ε1": -1.1, "ε2": 2.7}, "dip_in_reflectance": {"wavelength_nm": 530, "reflectance_percent": 8}, "interband_ε2": {"0.5 eV": 28, "0.75 eV": 12, "1 eV": 6.9, "1.25 eV": 6.2, "1.5 eV": 7.3, "2 eV": 2.3, "3 eV": 1.3, "5 eV": 7.8}, "plasmonic_quality_−ε1/ε2_at_633_nm": 0.39, "colour_CIELAB": {"L*": 43, "a*": 30, "b*": -1, "C*": 30}, "sunlight_absorbed_by_an_opaque_piece_percent": 56, "daylight_through_a_10_nm_film_percent": 83, "width_of_hyperbolic_range_eV": 0.42, "absorption_of_a_small_sphere_in_water_um2_per_um3": {"400 to 700 nm": 13, "700 to 1350 nm": 21}, "mean_interband_ε2_from_800_to_2500_nm": 10}, "ground_state": {"method": "r²SCAN", "program": "dft", "energy_above_hull_meV_per_atom": 23, "magnetic_order": "none"}, "notes_on_the_results": {"notes": ["The free electrons' plasma energy is 3.24 eV (4.1 along a, 3.7 along b and 1.0 along c). The plasmon is given for light polarised along a, where the crystal conducts best. With the transitions between bands, the lowest plasmon lies at 1.99 eV, where that polarisation's ε₁ rises through zero and ε₂, with the free electrons' part, is 1.5. By axis, the lowest plasmons are: 1.99 eV along a, 1.93 eV along b and none under 8 eV (a zero at 0.11 eV is too damped) along c.", "Up to 8 eV, the mean ε₂ of the transitions between bands has local peaks of 7.4 at 1.6 eV and 8.0 at 5.3 eV. For light polarised along a, the ε₂ of the transitions between bands is already over 1 at 0.3 eV, the lowest energy that is looked at, so no onset is given. But it falls under 1 higher up. Counting only energies below 5 eV, it stays there longest from 2.43 eV, and that stretch ends at 2.93 eV. It is over 1 at the plasmon, so no clear window, in which it would stay under 1, opens there.", "At 633 nm, by axis, ε is −0.23 + 1.5i along a, 0.24 + 1.7i along b and −3.2 + 4.8i along c. Depending on the polarisation, it reflects 22% along a, 16% along b and 50% along c, a contrast of 34 points.", "Between 0.5 and 5 eV, a small sphere of it in water absorbs with its most prominent peak at 1.61 eV, where its cross-section for each volume is 49 μm² per μm³ and ε is −3.4 + 2.2i for the polarisation that absorbs most. The sphere's plasmon needs ε₁ near −3.5 and a small ε₂.", "From 0.81 eV to 1.23 eV the crystal is hyperbolic: ε₁ is negative for one polarisation and positive for another, and in both larger in size than ε₂. The loss matters least at 1.00 eV, where ε is −20 + 4.4i along a, −24 + 11i along b and 12 + 8.0i along c. Its lower end is set by the positive ε₁, and just beyond it ε is 7.8 + 7.9i along c. Its upper end is set by the positive ε₁, and just beyond it ε is 13 + 14i along c."]}, "run_times": {"this_property": ["r²SCAN single point with independent-particle optics (22 atoms, 160 k-points, 266 bands, k·p interpolation between the k-points): 92 s on 16 vCPUs (AMD EPYC)."]}}